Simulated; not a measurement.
{"formula": "Ti3Cr2Ge3", "space_group": "P6_3/mcm", "property": "Bader charges", "method": {"name": "r²SCAN, with Bader's analysis of the density", "program": "our DFT code", "known_error": "In our tests on over 100 crystals, our DFT code's and VASP's mean charges of an element differed by 0.01 e in the median, and by about 0.3 e at most, in perchlorates, where our DFT code's match a calculation with all the electrons."}, "notes": ["A Bader charge is not an oxidation state: in a salt it's usually smaller, and in an alloy it also counts how the atoms share the space.", "Our own script averages the atoms' charges, and gives any maximum of the density on a bond between two like atoms of a non-metal or metalloid to those atoms.", "Electrons between the atoms, as in an electride, count as an atom's unless the density has a maximum there.", "The remaining notes are on the crystal's structure and ground state.", "r²SCAN puts the magnetic metals Cr, Fe and Co too low in energy beside many of their compounds, so one that has been made can seem unstable, most of all where that element is among its competing phases.", "r²SCAN can give a metal moments that are too large, or that the real one lacks, and can choose the wrong order."], "values": {"mean_charges_e": {"Ti": 1.11, "Cr": 0.53, "Ge": -1.46}, "mean_basin_volumes_Å3": {"Ti": 12.2, "Cr": 11.6, "Ge": 20.3}}, "structure": {"cell": {"a": 7.414, "c": 5.076}, "sites": [["Ti", "6g", 0.2432, 0, 0.25], ["Cr", "4d", "1/3", "2/3", 0], ["Ge", "6g", 0.604, 0, 0.25]], "relaxed_in": "r²SCAN", "starting_structure": "a calculated one, made by putting other elements into a structure from the Materials Project or the Crystallography Open Database and relaxing it with the learned potential PET-OMat"}, "ground_state": {"method": "r²SCAN", "program": "our DFT code", "energy_above_hull_meV_per_atom": 30, "magnetic_order": "antiferromagnetic"}, "run_times": {"this_property": ["Our DFT code, r²SCAN single point with Bader charges (16 atoms, 490 k-points, spin-polarised): 2.1 min on 16 vCPUs (Intel Xeon)."]}}